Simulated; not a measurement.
{"formula": "Rb2Pb2Si2O7", "space_group": "P-3m1", "property": "orbital make-up of the electronic states", "method": {"name": "r²SCAN, with Löwdin's projections of the states", "program": "our DFT code", "known_error": "In our tests on 61 crystals, our DFT code and VASP agreed within 0.05 eV on a centre and 1 point on a share nine times in ten, but another choice of orbitals often changes a share by 10 to 60% of itself, and typically moves a centre by 0.1 eV, or by 0.3 for an early metal's d and 0.7 for a metal's p."}, "notes": ["Our DFT code projects the states on free atoms' orbitals, made orthogonal by Löwdin's method, and our own script averages over energy, so counts and shares are approximate.", "A shell's centre is the mean energy of the middle 80% of its filled states, over all its element's atoms, and its marks are the means around their 10% and 90% points. Its count includes its share of the bonds, so a formally empty shell has one too.", "What a shell has below the lowest energy that is counted, as in the 2s bands of N, O and F, is left out, so its count can be short.", "Energies are from the valence-band top, and states are counted down to −12 eV, or −17 for Rb 4p and Pb 6s. A shell may have gaps between its marks, so its centre is a mean and needn't be a level. Weight in a distant band can pull a mark far out, and the centre too.", "The shares of the highest filled and the lowest empty state are means over any states that are degenerate with them. Those within 0.3 eV can differ, since a flatter band nearby can outweigh that state.", "The rest of the states lies in shells that aren't named, such as most elements' outer s, or in no orbital, as between the atoms. Most metals' empty p shells aren't projected on, so their neighbours' counts and shares take in part of that weight.", "These states are calculated without spin–orbit coupling, which would split Pb 6p and Rb 4p.", "The remaining notes are on the crystal's structure and ground state.", "The gap in r²SCAN is typically 20 to 30% too narrow, by our tests."], "structure": {"cell": {"a": 5.717, "c": 7.907}, "sites": [["Rb", "2d", "1/3", "2/3", 0.4127], ["Pb", "2d", "1/3", "2/3", 0.8923], ["Si", "2c", 0, 0, 0.2097], ["O", "1a", 0, 0, 0], ["O", "6i", 0.1559, 0.8441, 0.7256]], "relaxed_in": "r²SCAN", "starting_structure": "a calculated one, made by putting other elements into a structure from the Materials Project or the Crystallography Open Database and relaxing it with the learned potential PET-OMat"}, "values": {"filled_shells": {"Rb 4p": {"electrons_per_atom": 6.0, "centre_eV": -8.71, "lower_mark_eV": -9.0, "upper_mark_eV": -8.3}, "Pb 6s": {"electrons_per_atom": 1.6, "centre_eV": -5.22, "lower_mark_eV": -7.5, "upper_mark_eV": -0.2}, "Pb 6p": {"electrons_per_atom": 1.2, "centre_eV": -2.36, "lower_mark_eV": -4.9, "upper_mark_eV": -0.2}, "Si 3p": {"electrons_per_atom": 0.9, "centre_eV": -3.75, "lower_mark_eV": -7.1, "upper_mark_eV": -1.8}, "O 2p": {"electrons_per_atom": 5.1, "centre_eV": -2.07, "lower_mark_eV": -5.5, "upper_mark_eV": -0.3}}, "shares_within_0.3_eV_of_the_valence_band_top_percent": {"O 2p": 79, "Pb 6s": 10, "Pb 6p": 8, "the rest": 3}, "shares_within_0.3_eV_of_the_conduction_band_bottom_percent": {"Pb 6p": 72, "O 2p": 16, "the rest": 11}, "shares_of_the_highest_filled_state_percent": {"O 2p": 99, "the rest": 1}, "shares_of_the_lowest_empty_state_percent": {"Pb 6p": 74, "O 2p": 13, "Si 3p": 1, "the rest": 12}}, "ground_state": {"method": "r²SCAN", "program": "our DFT code", "energy_above_hull_meV_per_atom": 0, "magnetic_order": "none"}, "notes_on_the_results": {"notes": ["The highest energy at which Rb 4p holds most of the states is −8.28 eV, and the next band begins 0.30 eV above that."]}, "run_times": {"this_property": ["Our DFT code, r²SCAN single point with density of states (13 atoms, 100 k-points, 847-point k-mesh for the density of states): 8 s on 16 vCPUs (AMD EPYC)."]}}